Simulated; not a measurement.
{"property": "migration barrier of a dopant or an impurity", "host": "SiGe", "host_structure": "ordered zinc-blende", "guest": "F", "defect": "interstitial F", "charge": -1, "unpaired_electrons": 0, "choice_of_charge": "A rough first look in r²SCAN tried the charges +1 and −1. This one was taken as the lowest of those over part of the gap. It needn't be the stable one at a given Fermi level.", "definition": "The highest point of the lowest path that was found on which the guest can travel without end in at least one direction, counted from the defect's lowest form (a form is a relaxed local minimum), at a fixed charge and spin. As for diffusion in equilibrium, the path needn't pass through that form, though a guest that starts there has to get out of it first. The guest may take a host atom's site while that atom stays beside it (within 3.3 Å for the lowest form, unless the path has a lower one, and about 4.7 Å on the way, or 0.3 Å more in the larger cell). It leaves out the energy to form the defect, and any trapping at others.", "method": "Plane-wave PAW DFT in our DFT code, on the host's r²SCAN lattice, with the supercell fixed and all atoms free. Forms were relaxed from many starts and joined by climbing-image elastic bands, in r²SCAN at 420 eV, in 64 sites with 2×2×2 k-points. The search then went on from its low forms and hops in 216 sites with one mean-value k-point. In all it took 67 relaxations and 34 bands in r²SCAN. r²SCAN's barrier is from single points on the deciding structures, at 520 eV with 2×2×2 k-points. HSE06's adds to each of those the change from r²SCAN to HSE06 in the 64-site cell, where both relaxed the forms and the bands. HSE06 had no search of its own. The barrier has no spin polarisation. Single points at 420 eV, with the searches' k-points, then tested the lowest form and the highest saddle against r²SCAN's triplet and, if that lay under 2.5 eV above, against a start with opposite spins. Warnings about magnetism can come from those. A charged cell has a uniform background, and no correction, which would nearly cancel in a barrier. There is no zero-point, thermal, spin–orbit or added dispersion term.", "known_errors": "Against measured barriers of interstitials, r²SCAN missed 13 in covalent semiconductors, mostly silicon, by 0.11 eV on average (at worst 0.75 too low); 5 of H, Li and He in TiO₂, SnO₂ and In₂O₃ by 0.42 eV on average (at worst 1.15 too low); and 10 loosely measured ones, most in nitrides, by 0.43 eV on average (at worst 1.15 too low). HSE06 did about as well. None was of a halogen or in HfO₂, ZrO₂ or Al₂O₃, and a measured barrier can include trapping or be along a harder direction. The search can miss a lower form or path. A second one, with other random starts and twice the effort, moved 3 of 97 barriers by over 0.1 eV. VASP, on the same structures, came within 0.02 eV of 18 r²SCAN barriers of closed-shell defects in hosts with a gap, on average, and 0.11 at worst.", "migration_barrier_eV": {"r2SCAN": 0.91, "HSE06": 0.93}, "r2SCAN_barrier_is_for_travel": "in all three dimensions", "directions": {"about": "These are r²SCAN's as relaxed, and those by extent count from form A. Directions and planes are in the conventional cell, and stand for their equivalents, which together may span more dimensions than one path does. All but the lowest had a lighter search, and so are upper bounds.", "r2SCAN_barriers_by_extent_of_travel_eV": {"in all three dimensions": 0.95}}, "path": {"about": "Structures and energies here are r²SCAN's as relaxed, before the final single points, and energies count from form A. A letter stands for all of a form's copies by symmetry, and a hop may be taken either way. Up to five of the lowest forms are listed, with those on the path. Other atoms than those named may lie well off their sites.", "forms": {"A": {"r2SCAN_energy_eV": 0.0, "is": "F between the sites. Nearest to the guest are 1 Si at 1.83 Å."}, "B": {"r2SCAN_energy_eV": 0.52, "is": "F between the sites. Nearest to the guest are 4 Ge at 2.39 to 2.42 Å and 6 Si at 2.78 to 2.79 Å."}, "C": {"r2SCAN_energy_eV": 1.21, "is": "F between the sites, with a displaced Ge atom 2.5 Å from it. Nearest to the guest are 1 Si at 1.61 Å."}}, "hops": [{"hop": 1, "between": ["A", "B"], "largest_moves": "F by 2.3 Å", "r2SCAN_energies_along_it_eV": [0.03, 0.08, 0.14, 0.68, 0.95, 0.77, 0.52], "is_the_highest": true}], "a_sequence_of_hops_that_repeats": [1, 1], "at_the_highest_saddle": "Nearest to the guest are 1 Si at 1.83 Å."}, "r2SCAN_as_relaxed_by_sites_in_the_supercell_eV": {"64": 0.95, "216": 0.95, "64, for the larger cell's form and saddle": 0.95}, "structures": {"about": "The cells are the host's r²SCAN ones. The atoms are those within 4.5 Å of the guest, in Å from it, as r²SCAN relaxed them. The saddle needn't lie beside the lowest form.", "space_group": "F-43m (216)", "conventional_cell_ang": [[5.545, 0.0, 0.0], [0.0, 5.545, 0.0], [0.0, 0.0, 5.545]], "supercell_ang": [[0.0, 0.0, 16.635], [16.635, 0.0, 0.0], [0.0, 16.635, 0.0]], "lowest_form": ["F 0.00 0.00 0.00", "Si -1.06 -1.06 1.06", "Si 1.55 1.55 1.26", "Si 1.55 -1.26 -1.55", "Si -1.26 1.55 -1.55", "Ge 0.18 0.18 2.71", "Ge 0.18 -2.71 -0.18", "Ge -2.71 0.18 -0.18", "Ge 2.93 0.15 -0.15", "Ge 0.15 2.93 -0.15", "Ge 0.15 0.15 -2.93", "Ge -2.51 -2.51 2.51"], "highest_saddle": ["F 0.00 0.00 0.00", "Si 1.76 0.36 0.36", "Ge 0.69 1.95 -1.16", "Ge 0.69 -1.16 1.95", "Si -0.78 -2.43 0.46", "Si -0.78 0.46 -2.43", "Ge -2.14 -1.04 -1.03", "Ge -2.09 1.72 1.73", "Si -0.75 3.17 0.32", "Si -0.74 0.32 3.17", "Si -3.52 0.35 0.36", "Ge 3.29 -0.97 -0.96", "Si 1.97 -2.38 -2.38", "Ge 0.59 -0.99 -3.77", "Ge 0.59 -3.78 -0.98", "Ge 3.31 1.70 1.71"]}, "warnings_in_any_run_including_those_set_aside": {"cutoff_below_recommended": "The cutoff of 420 eV is below the recommended 500 eV.", "neb_end_point": "The last end point is roughly 0.003 eV above its minimum, with a residual force of 0.0447 eV/Å, so the barrier from this end point is underestimated.", "lost_moment": "An atom or the cell lost its initial magnetic moment."}, "run_times": ["a first look at one charge, with several r²SCAN relaxations side by side, in our DFT code (65 atoms): 454 s on 16 vCPUs (AMD EPYC).", "a stretch of the search, which is many r²SCAN relaxations and elastic bands, in our DFT code, 4 runs (65 to 217 atoms): 283 to 6,241 s each on 16 vCPUs (AMD EPYC).", "r²SCAN single point, in our DFT code, 2 runs (65 atoms): 46 to 56 s each on 16 vCPUs (AMD EPYC).", "r²SCAN single point, at the higher cutoff and on the finer mesh, in our DFT code, 3 runs (217 atoms): 307 to 405 s each on 16 vCPUs (AMD EPYC).", "relaxations in r²SCAN and then in HSE06, in our DFT code (65 atoms): 188 s on 16 vCPUs (AMD EPYC).", "elastic bands in r²SCAN and then in HSE06, with their ends' relaxations, in our DFT code, 2 runs (65 atoms): 770 to 801 s each on 16 vCPUs (AMD EPYC).", "HSE06 single point, in our DFT code (65 atoms): 144 s on 16 vCPUs (AMD EPYC).", "r²SCAN single points that test a closed shell against spin-polarised states, in our DFT code (217 atoms): 848 s on 16 vCPUs (AMD EPYC).", "r²SCAN and HSE06 single points that test a closed shell against spin-polarised states, in our DFT code, 2 runs (65 atoms): 805 to 888 s each on 16 vCPUs (AMD EPYC)."]}